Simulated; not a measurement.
{"formula": "Co2TiSi", "space_group": "Fm-3m", "property": "the formation energy and the cohesive energy", "method": {"name": "the RPA on formation and cohesion, starting from the crystal as relaxed in r²SCAN", "program": "VASP 6.6.1", "as_run": ["VASP calculated the energy by the RPA, with exact exchange, on r²SCAN's orbitals, for the structure that r²SCAN relaxed, and moved no atom."], "by_quantity": ["formation energy: RPA; from ferromagnetic hcp Co and hcp Ti", "cohesive energy: RPA"], "in_general": "Exact exchange plus correlation in the random-phase approximation (RPA), on r²SCAN's orbitals, for the relaxed crystal, its elements and most free atoms, without vibrations. It takes metals and magnets. In our tests it missed 41 measured formation enthalpies by 0.05 eV per atom on average, and r²SCAN by 0.07. Twelve light insulators' cohesive energies were 0.1 to 0.4 eV per atom below the measurements in Goldzak et al. (2022). VASP gives the exchange and correlation energies. In a second check, our DFT code repeats them for the crystal and most elements, but no free atom. Our own scripts combine and extrapolate runs with several cutoffs, k-meshes, boxes and frozen cores.", "caveats": ["In our two tests on magnetic alloys the RPA was no surer than r²SCAN: both came within 0.02 eV per atom of CoPt's measured formation enthalpy, and bound FePt about 0.1 too strongly.", "The error is judged from the changes with the k-mesh and from tests against a second program. The cohesive energy's error also has an allowance for the free atoms, which is largest, and partly a guess, for an open d shell. Both errors leave out the RPA's own error.", "The RPA's orbitals, r²SCAN's and not PBEsol's, were chosen here partly because they matched measured energies and volumes slightly better, in tests that may have included this crystal."]}, "notes": ["VASP calculated the energy by the RPA, with exact exchange, on r²SCAN's orbitals, for the structure that r²SCAN relaxed, and moved no atom.", "In our two tests on magnetic alloys the RPA was no surer than r²SCAN: both came within 0.02 eV per atom of CoPt's measured formation enthalpy, and bound FePt about 0.1 too strongly.", "The energy of Co₂TiSi is raised by an estimated 0.03 eV per atom, in step with its pure elements' when their magnetism is taken from PBEsol's orbitals, which give truer moments.", "Each code has its own such shift, which cancels in a formation energy as far as the atoms keep their elements' moments.", "The exact exchange has a correction for the frozen outer core of Si, from separate runs with and without those shells in the valence.", "The error is judged from the changes with the k-mesh and from tests against a second program. The cohesive energy's error also has an allowance for the free atoms, which is largest, and partly a guess, for an open d shell. Both errors leave out the RPA's own error. The calculations went as far as 125 k-points for Co₂TiSi, with reduced cutoffs on the finest mesh."], "structure": {"cell": {"a": 5.714}, "sites": [["Co", "8c", 0.25, 0.25, 0.25], ["Ti", "4a", 0, 0, 0], ["Si", "4b", 0.5, 0.5, 0.5]], "relaxed_in": "r²SCAN", "starting_structure": "a calculated one from the Materials Project"}, "values": {"formation_energy_by_the_RPA_in_eV_per_atom": "-0.54 (from ferromagnetic hcp Co and hcp Ti)", "cohesive_energy_by_the_RPA_in_eV_per_atom": 4.92}, "notes_on_the_results": {"notes": ["Formation energy by the RPA: −0.54 ± 0.05 eV per atom, from ferromagnetic hcp Co (space group P6_3/mmc), hcp Ti (space group P6_3/mmc) and Si (space group Fd-3m), whose energies were found beforehand. r²SCAN makes the moments of metallic Co too large, so the magnetic part of its energy is the RPA's on PBEsol's orbitals, which in VASP raises the metal's energy by 0.09 eV for each Co atom. Solid Co, Ti and Si are as r²SCAN+rVV10 relaxed them.", "r²SCAN itself gives a formation energy of −0.685 eV per atom, from ferromagnetic fcc Co (space group Fm-3m, lower in r²SCAN than its usual form) and ω-Ti (space group P6/mmm, lower in r²SCAN than its usual form). From the RPA's forms of the elements it would give about −0.70.", "Cohesive energy by the RPA: 4.92 ± 0.34 eV per atom, from free atoms, without zero-point motion. For comparison, it gives 4.2 ± 0.6 for ferromagnetic hcp Co, 4.6 ± 0.6 for hcp Ti and 4.46 for Si, in eV per atom.", "r²SCAN itself gives a cohesive energy of 5.39 eV per atom. On the same structure as the RPA, exact exchange alone gives −2.3 eV per atom, so that without correlation the crystal wouldn't be bound.", "Co₂TiSi was run with spin, in the magnetic order that it was relaxed in, and r²SCAN's orbitals give it up to 1.2 μB on an atom."], "on_the_method": {"uncertainty_of_the_calculation": {"formation energy": "0.05 eV per atom", "cohesive energy": "0.34 eV per atom"}}}, "run_times": {"this_calculation": ["Choice of k-meshes: 1 s on 4 vCPUs (AMD EPYC).", "VASP, r²SCAN ground state, 2 runs (4 atoms, spin-polarised): 19 s (3×3×3 k-mesh) and 3.8 min (18×18×18 k-mesh) on 16 vCPUs (AMD EPYC).", "VASP, RPA@r²SCAN total energy with its ground state (4 atoms, 3×3×3 k-mesh, 460 eV cutoff, all bands, 307 eV response cutoff, spin-polarised): 3.7 min on 32 vCPUs (AMD EPYC).", "VASP, EXX@r²SCAN energy with its ground state, 2 runs (4 atoms, 3×3×3 k-mesh, spin-polarised): 38 to 46 s each on 16 vCPUs.", "VASP, RPA@r²SCAN total energy at reduced cutoffs with its ground state, 2 runs (4 atoms, 380 eV cutoff, bands to 220 eV, 150 eV response cutoff, spin-polarised): 79 s (3×3×3 k-mesh) and 5.1 min (4×4×4 k-mesh) on 16 vCPUs (AMD EPYC).", "VASP, RPA@r²SCAN total energy at reduced cutoffs with its ground state (4 atoms, 5×5×5 k-mesh, 380 eV cutoff, bands to 220 eV, 150 eV response cutoff, spin-polarised): 7.4 min on 32 vCPUs (AMD EPYC).", "Together these used 9.1 vCPU-hours."]}}